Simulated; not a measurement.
{"material": "amorphous In₀.₆Si₀.₄O₁.₇ on GaN", "family": "amorphous insulators on GaN and silicon carbide", "design": {"channel": "GaN", "host": "In", "guest": "Si", "share": 0.4, "nitrogen": 0}, "what": "one periodic stack of amorphous In₀.₆Si₀.₄O₁.₇ and GaN(0001), with two interfaces", "formula": "Ga120In28H18N120O89Si19", "method": "Quenched from the melt with the learned potential PET-MAD, and partly relaxed in r²SCAN with the channel's inner planes held. The barriers use this stack's line-up, HSE06 edges for the channel, and dielectric-dependent PBE0 edges for the vibrating glass. The channel is two mirrored halves, whose backs are capped with hydrogen and face each other across a gap.", "check_against_measurements": {"summary": "Barriers for holes were compared with 18 photoemission values from three groups, mostly of simple oxides on GaN. A change of insulator within one group's values was 0.63 eV off, against 1.03 eV for predicting no change, but among the metal oxides alone it was hardly better than predicting no change. Barriers for electrons failed the same check (1.6 eV off, no better than no change), and oxynitrides, the interface's own dipole and the other properties are unchecked.", "properties": {"barrier for holes": {"bar": "missed, with an error in a change of 0.63 eV, where 0.5 was allowed and predicting no change gives 1.03", "least_change_taken_as_resolved": "0.65 eV"}}, "failed": {"barrier for electrons": "an error in a change of 1.63 eV, against a bar of 0.50 and 1.60 for predicting no change"}}, "known_limit": "Against 12 measured cases on GaN and SiC, ten of this method's conduction edges were within about 0.8 eV, as often high as low. MgO's was about 3 eV too low, and that of an oxide of Al and Ti 1.5 eV too high. So a change in the barrier for electrons between insulators was no better than predicting none.", "caveats": ["By our own rule, a cell is partly crystallised if its cations' strongest Bragg peak is over half a perfect crystal's. Glassy ones have 0.15 to 0.4 of it, and some lie between.", "The hybrid's gaps of these glasses can miss those of real films by about 2 eV either way. Silica's is 9.9 eV against a measured 8.9 (Afanas'ev and Stesmans, 2000), and MgO's barriers on GaN are 2.3 eV for holes and 0.1 for electrons, against a measured 1.2 and 2.8 (Supardan and colleagues, 2019)."], "quench_ps": 13.8, "partly_crystallised": false, "strongest_bragg_peak_of_the_cations": 0.206, "barriers_ev": {"electrons": 0.331, "holes": 1.097}, "r2scan_gap_at_one_k_point_ev": 2.048, "largest_force_left_ev_angstrom": 0.091, "structure_from_learned_potential": {"lattice_angstrom": [[9.567, 5.524, 0.0], [-9.567, 5.524, 0.0], [0.0, 0.0, 48.674]], "sites_fractional": [["Ga", 0.9948, 0.4974, 0.5757], ["Ga", 0.1629, 0.829, 0.5766], ["Ga", 0.9954, 0.9999, 0.5759], ["Ga", 0.1647, 0.3326, 0.5763], ["Ga", 0.3338, 0.662, 0.576], ["Ga", 0.3317, 0.1633, 0.5762], ["Ga", 0.4947, 0.4959, 0.5761], ["Ga", 0.6686, 0.8339, 0.5749], ["Ga", 0.496, 0.9929, 0.5787], ["Ga", 0.6599, 0.3304, 0.5748], ["Ga", 0.829, 0.6675, 0.5762], ["Ga", 0.8283, 0.1672, 0.576], ["N", 0.1646, 0.6621, 0.5639], ["N", 0.331, 0.9948, 0.5638], ["N", 0.1645, 0.1647, 0.5637], ["N", 0.3313, 0.4972, 0.562], ["N", 0.4991, 0.8295, 0.5631], ["N", 0.4957, 0.331, 0.5628], ["N", 0.6619, 0.6626, 0.5631], ["N", 0.8331, 0.0047, 0.5623], ["N", 0.6586, 0.1617, 0.5632], ["N", 0.8289, 0.5003, 0.563], ["N", 0.9977, 0.8324, 0.5632], ["N", 0.9969, 0.3323, 0.5633], ["Ga", 0.1667, 0.6661, 0.5234], ["Ga", 0.3337, 0.9992, 0.5236], ["Ga", 0.1665, 0.1665, 0.5234], ["Ga", 0.3333, 0.4999, 0.5227], ["Ga", 0.4998, 0.8332, 0.5233], ["Ga", 0.4993, 0.3331, 0.5229], ["Ga", 0.6659, 0.6658, 0.523], ["Ga", 0.8338, 0.0012, 0.5227], ["Ga", 0.665, 0.1651, 0.5232], ["Ga", 0.8328, 0.5005, 0.5229], ["Ga", 0.0, 0.8333, 0.5232], ["Ga", 0.9998, 0.3331, 0.5232], ["N", 0.0, 0.5, 0.5099], ["N", 0.1667, 0.8333, 0.5099], ["N", 0.0, 0.0, 0.5099], ["N", 0.1667, 0.3333, 0.5099], ["N", 0.3333, 0.6667, 0.5099], ["N", 0.3333, 0.1667, 0.5099], ["N", 0.5, 0.5, 0.5099], ["N", 0.6667, 0.8333, 0.5099], ["N", 0.5, 0.0, 0.5099], ["N", 0.6667, 0.3333, 0.5099], ["N", 0.8333, 0.6667, 0.5099], ["N", 0.8333, 0.1667, 0.5099], ["Ga", 0.0, 0.5, 0.4697], ["Ga", 0.1667, 0.8333, 0.4697], ["Ga", 0.0, 0.0, 0.4697], ["Ga", 0.1667, 0.3333, 0.4697], ["Ga", 0.3333, 0.6667, 0.4697], ["Ga", 0.3333, 0.1667, 0.4697], ["Ga", 0.5, 0.5, 0.4697], ["Ga", 0.6667, 0.8333, 0.4697], ["Ga", 0.5, 0.0, 0.4697], ["Ga", 0.6667, 0.3333, 0.4697], ["Ga", 0.8333, 0.6667, 0.4697], ["Ga", 0.8333, 0.1667, 0.4697], ["N", 0.1667, 0.6667, 0.4566], ["N", 0.3333, 1.0, 0.4566], ["N", 0.1667, 0.1667, 0.4566], ["N", 0.3333, 0.5, 0.4566], ["N", 0.5, 0.8333, 0.4566], ["N", 0.5, 0.3333, 0.4566], ["N", 0.6667, 0.6667, 0.4566], ["N", 0.8333, 1.0, 0.4566], ["N", 0.6667, 0.1667, 0.4566], ["N", 0.8333, 0.5, 0.4566], ["N", 0.0, 0.8333, 0.4566], ["N", 1.0, 0.3333, 0.4566], ["Ga", 0.1667, 0.6667, 0.4164], ["Ga", 0.3333, 1.0, 0.4164], ["Ga", 0.1667, 0.1667, 0.4164], ["Ga", 0.3333, 0.5, 0.4164], ["Ga", 0.5, 0.8333, 0.4164], ["Ga", 0.5, 0.3333, 0.4164], ["Ga", 0.6667, 0.6667, 0.4164], ["Ga", 0.8333, 1.0, 0.4164], ["Ga", 0.6667, 0.1667, 0.4164], ["Ga", 0.8333, 0.5, 0.4164], ["Ga", 0.0, 0.8333, 0.4164], ["Ga", 1.0, 0.3333, 0.4164], ["N", 0.0, 0.5, 0.4032], ["N", 0.1667, 0.8333, 0.4032], ["N", 0.0, 0.0, 0.4032], ["N", 0.1667, 0.3333, 0.4032], ["N", 0.3333, 0.6667, 0.4032], ["N", 0.3333, 0.1667, 0.4032], ["N", 0.5, 0.5, 0.4032], ["N", 0.6667, 0.8333, 0.4032], ["N", 0.5, 0.0, 0.4032], ["N", 0.6667, 0.3333, 0.4032], ["N", 0.8333, 0.6667, 0.4032], ["N", 0.8333, 0.1667, 0.4032], ["Ga", 0.0, 0.5, 0.363], ["Ga", 0.1667, 0.8333, 0.363], ["Ga", 0.0, 0.0, 0.363], ["Ga", 0.1667, 0.3333, 0.363], ["Ga", 0.3333, 0.6667, 0.363], ["Ga", 0.3333, 0.1667, 0.363], ["Ga", 0.5, 0.5, 0.363], ["Ga", 0.6667, 0.8333, 0.363], ["Ga", 0.5, 0.0, 0.363], ["Ga", 0.6667, 0.3333, 0.363], ["Ga", 0.8333, 0.6667, 0.363], ["Ga", 0.8333, 0.1667, 0.363], ["N", 0.1667, 0.6667, 0.3499], ["N", 0.3333, 1.0, 0.3499], ["N", 0.1667, 0.1667, 0.3499], ["N", 0.3333, 0.5, 0.3499], ["N", 0.5, 0.8333, 0.3499], ["N", 0.5, 0.3333, 0.3499], ["N", 0.6667, 0.6667, 0.3499], ["N", 0.8333, 1.0, 0.3499], ["N", 0.6667, 0.1667, 0.3499], ["N", 0.8333, 0.5, 0.3499], ["N", 0.0, 0.8333, 0.3499], ["N", 1.0, 0.3333, 0.3499], ["H", 0.3333, 1.0, 0.3289], ["H", 0.1667, 0.1667, 0.3289], ["H", 0.3333, 0.5, 0.3289], ["H", 0.5, 0.8333, 0.3289], ["H", 0.6667, 0.6667, 0.3289], ["H", 0.6667, 0.1667, 0.3289], ["H", 0.8333, 0.5, 0.3289], ["H", 0.0, 0.8333, 0.3289], ["H", 1.0, 0.3333, 0.3289], ["Ga", 0.0022, 0.4992, 0.0008], ["Ga", 0.1695, 0.8314, 0.9988], ["Ga", 0.0015, 0.9993, 0.9981], ["Ga", 0.1689, 0.332, 0.0005], ["Ga", 0.3375, 0.6674, 0.9982], ["Ga", 0.3356, 0.1672, 0.9999], ["Ga", 0.5007, 0.4991, 0.0011], ["Ga", 0.6699, 0.8347, 0.9985], ["Ga", 0.5055, 0.0007, 0.9977], ["Ga", 0.6692, 0.331, 0.0032], ["Ga", 0.8327, 0.6644, 0.0015], ["Ga", 0.8352, 0.1666, 0.0005], ["N", 0.171, 0.6668, 0.0126], ["N", 0.3368, 0.0004, 0.0113], ["N", 0.1685, 0.1653, 0.0128], ["N", 0.3333, 0.5004, 0.0132], ["N", 0.5017, 0.8338, 0.0121], ["N", 0.5003, 0.3328, 0.014], ["N", 0.6656, 0.6665, 0.0131], ["N", 0.836, 0.9989, 0.0128], ["N", 0.6677, 0.1624, 0.0142], ["N", 0.8368, 0.5, 0.0144], ["N", 0.0031, 0.8329, 0.0127], ["N", 0.0037, 0.3327, 0.0132], ["Ga", 0.1679, 0.6671, 0.0528], ["Ga", 0.3343, 1.0, 0.0524], ["Ga", 0.1665, 0.166, 0.053], ["Ga", 0.333, 0.5006, 0.0532], ["Ga", 0.5003, 0.8336, 0.0524], ["Ga", 0.4996, 0.3332, 0.0537], ["Ga", 0.6664, 0.6672, 0.0532], ["Ga", 0.8337, 0.9994, 0.0527], ["Ga", 0.6664, 0.1649, 0.0536], ["Ga", 0.8343, 0.5004, 0.0539], ["Ga", 0.0011, 0.834, 0.0528], ["Ga", 0.0004, 0.3331, 0.0533], ["N", 0.0, 0.5, 0.0665], ["N", 0.1667, 0.8333, 0.0665], ["N", 0.0, 0.0, 0.0665], ["N", 0.1667, 0.3333, 0.0665], ["N", 0.3333, 0.6667, 0.0665], ["N", 0.3333, 0.1667, 0.0665], ["N", 0.5, 0.5, 0.0665], ["N", 0.6667, 0.8333, 0.0665], ["N", 0.5, 0.0, 0.0665], ["N", 0.6667, 0.3333, 0.0665], ["N", 0.8333, 0.6667, 0.0665], ["N", 0.8333, 0.1667, 0.0665], ["Ga", 0.0, 0.5, 0.1067], ["Ga", 0.1667, 0.8333, 0.1067], ["Ga", 0.0, 0.0, 0.1067], ["Ga", 0.1667, 0.3333, 0.1067], ["Ga", 0.3333, 0.6667, 0.1067], ["Ga", 0.3333, 0.1667, 0.1067], ["Ga", 0.5, 0.5, 0.1067], ["Ga", 0.6667, 0.8333, 0.1067], ["Ga", 0.5, 0.0, 0.1067], ["Ga", 0.6667, 0.3333, 0.1067], ["Ga", 0.8333, 0.6667, 0.1067], ["Ga", 0.8333, 0.1667, 0.1067], ["N", 0.1667, 0.6667, 0.1199], ["N", 0.3333, 1.0, 0.1199], ["N", 0.1667, 0.1667, 0.1199], ["N", 0.3333, 0.5, 0.1199], ["N", 0.5, 0.8333, 0.1199], ["N", 0.5, 0.3333, 0.1199], ["N", 0.6667, 0.6667, 0.1199], ["N", 0.8333, 1.0, 0.1199], ["N", 0.6667, 0.1667, 0.1199], ["N", 0.8333, 0.5, 0.1199], ["N", 0.0, 0.8333, 0.1199], ["N", 1.0, 0.3333, 0.1199], ["Ga", 0.1667, 0.6667, 0.1601], ["Ga", 0.3333, 1.0, 0.1601], ["Ga", 0.1667, 0.1667, 0.1601], ["Ga", 0.3333, 0.5, 0.1601], ["Ga", 0.5, 0.8333, 0.1601], ["Ga", 0.5, 0.3333, 0.1601], ["Ga", 0.6667, 0.6667, 0.1601], ["Ga", 0.8333, 1.0, 0.1601], ["Ga", 0.6667, 0.1667, 0.1601], ["Ga", 0.8333, 0.5, 0.1601], ["Ga", 0.0, 0.8333, 0.1601], ["Ga", 1.0, 0.3333, 0.1601], ["N", 0.0, 0.5, 0.1732], ["N", 0.1667, 0.8333, 0.1732], ["N", 0.0, 0.0, 0.1732], ["N", 0.1667, 0.3333, 0.1732], ["N", 0.3333, 0.6667, 0.1732], ["N", 0.3333, 0.1667, 0.1732], ["N", 0.5, 0.5, 0.1732], ["N", 0.6667, 0.8333, 0.1732], ["N", 0.5, 0.0, 0.1732], ["N", 0.6667, 0.3333, 0.1732], ["N", 0.8333, 0.6667, 0.1732], ["N", 0.8333, 0.1667, 0.1732], ["Ga", 0.0, 0.5, 0.2134], ["Ga", 0.1667, 0.8333, 0.2134], ["Ga", 0.0, 0.0, 0.2134], ["Ga", 0.1667, 0.3333, 0.2134], ["Ga", 0.3333, 0.6667, 0.2134], ["Ga", 0.3333, 0.1667, 0.2134], ["Ga", 0.5, 0.5, 0.2134], ["Ga", 0.6667, 0.8333, 0.2134], ["Ga", 0.5, 0.0, 0.2134], ["Ga", 0.6667, 0.3333, 0.2134], ["Ga", 0.8333, 0.6667, 0.2134], ["Ga", 0.8333, 0.1667, 0.2134], ["N", 0.1667, 0.6667, 0.2266], ["N", 0.3333, 1.0, 0.2266], ["N", 0.1667, 0.1667, 0.2266], ["N", 0.3333, 0.5, 0.2266], ["N", 0.5, 0.8333, 0.2266], ["N", 0.5, 0.3333, 0.2266], ["N", 0.6667, 0.6667, 0.2266], ["N", 0.8333, 1.0, 0.2266], ["N", 0.6667, 0.1667, 0.2266], ["N", 0.8333, 0.5, 0.2266], ["N", 0.0, 0.8333, 0.2266], ["N", 1.0, 0.3333, 0.2266], ["H", 0.3333, 1.0, 0.2475], ["H", 0.1667, 0.1667, 0.2475], ["H", 0.3333, 0.5, 0.2475], ["H", 0.5, 0.8333, 0.2475], ["H", 0.6667, 0.6667, 0.2475], ["H", 0.6667, 0.1667, 0.2475], ["H", 0.8333, 0.5, 0.2475], ["H", 0.0, 0.8333, 0.2475], ["H", 1.0, 0.3333, 0.2475], ["Si", 0.1482, 0.58, 0.6927], ["Si", 0.9923, 0.0314, 0.791], ["In", 0.0043, 0.3169, 0.9372], ["O", 0.2918, 0.1814, 0.7696], ["In", 0.1734, 0.0199, 0.638], ["O", 0.5619, 0.4315, 0.6763], ["O", 0.3341, 0.4857, 0.6583], ["O", 0.8557, 0.2381, 0.8717], ["O", 0.3858, 0.4123, 0.7164], ["O", 0.166, 0.8193, 0.9604], ["O", 0.3132, 0.0834, 0.851], ["O", 0.2781, 0.1883, 0.6672], ["O", 0.541, 0.1701, 0.6654], ["In", 0.7044, 0.0207, 0.9368], ["In", 0.7238, 0.7311, 0.6959], ["In", 0.3177, 0.1211, 0.8076], ["Si", 0.4818, 0.7027, 0.83], ["O", 0.9033, 0.1176, 0.9131], ["O", 0.0944, 0.4179, 0.69], ["O", 0.4807, 0.4001, 0.8715], ["Si", 0.9382, 0.1553, 0.8807], ["O", 0.8111, 0.1962, 0.6132], ["Si", 0.5234, 0.4029, 0.7087], ["O", 0.1989, 0.4715, 0.7432], ["Si", 0.4747, 0.7992, 0.8845], ["O", 0.6335, 0.148, 0.9048], ["O", 0.2556, 0.4581, 0.7917], ["O", 0.4906, 0.9499, 0.6153], ["In", 0.2744, 0.2282, 0.8672], ["O", 0.5711, 0.824, 0.8557], ["O", 0.8591, 0.6308, 0.6789], ["O", 0.4633, 0.4816, 0.963], ["O", 0.1102, 0.2555, 0.8796], ["O", 0.4786, 0.97, 0.711], ["In", 0.826, 0.4813, 0.709], ["In", 0.6233, 0.4793, 0.8362], ["Si", 0.2021, 0.5476, 0.7713], ["O", 0.1771, 0.971, 0.7206], ["O", 0.5182, 0.8348, 0.8075], ["O", 0.8065, 0.3472, 0.6577], ["O", 0.837, 0.9422, 0.8057], ["O", 0.3213, 0.6312, 0.8382], ["In", 0.8107, 0.4894, 0.9423], ["O", 0.6653, 0.8384, 0.9608], ["O", 0.666, 0.3351, 0.6136], ["O", 0.1115, 0.1725, 0.7196], ["O", 0.1544, 0.8103, 0.6145], ["O", 0.1857, 0.3215, 0.9608], ["In", 0.5776, 0.1357, 0.7416], ["O", 0.5815, 0.7859, 0.7102], ["O", 0.8236, 0.6574, 0.9638], ["O", 0.7073, 0.1735, 0.8171], ["O", 0.0783, 0.3746, 0.8344], ["In", 0.3112, 0.8003, 0.6394], ["Si", 0.8523, 0.8426, 0.6306], ["O", 0.0537, 0.8501, 0.8697], ["O", 0.9915, 0.9881, 0.7594], ["O", 0.5499, 0.6115, 0.8223], ["O", 0.3028, 0.6938, 0.7037], ["O", 0.1838, 0.3599, 0.6131], ["O", 0.2646, 0.2852, 0.827], ["O", 0.1376, 0.492, 0.9131], ["O", 0.601, 0.3708, 0.9184], ["O", 0.0785, 0.6149, 0.856], ["Si", 0.3259, 0.4883, 0.6261], ["O", 0.2434, 0.9156, 0.6671], ["O", 0.3046, 0.8953, 0.8121], ["O", 0.1301, 0.6396, 0.6617], ["O", 0.7552, 0.4082, 0.8721], ["O", 0.3915, 0.634, 0.8927], ["Si", 0.1622, 0.3305, 0.8129], ["Si", 0.4646, 0.8199, 0.6994], ["Si", 0.6963, 0.2059, 0.6762], ["O", 0.6943, 0.2878, 0.7688], ["O", 0.353, 0.203, 0.9606], ["In", 0.2183, 0.3296, 0.6869], ["O", 0.7522, 0.8277, 0.6574], ["Si", 0.3979, 0.8598, 0.7905], ["O", 0.3566, 0.3527, 0.9171], ["O", 0.0132, 0.001, 0.9607], ["O", 0.847, 0.1752, 0.9631], ["O", 0.0019, 0.4918, 0.9628], ["In", 0.0566, 0.8022, 0.6932], ["O", 0.4615, 0.4723, 0.6141], ["O", 0.67, 0.5323, 0.7222], ["O", 0.3403, 0.6384, 0.6142], ["O", 0.34, 0.6665, 0.9597], ["O", 0.5343, 0.2838, 0.813], ["O", 0.9433, 0.4789, 0.6138], ["O", 0.5228, 0.0156, 0.9594], ["In", 0.9247, 0.8744, 0.8417], ["O", 0.5821, 0.8634, 0.91], ["O", 0.042, 0.612, 0.7123], ["In", 0.7165, 0.0062, 0.8281], ["Si", 0.0532, 0.0103, 0.7282], ["O", 0.798, 0.664, 0.8492], ["In", 0.9166, 0.6258, 0.8772], ["O", 0.7877, 0.4449, 0.8137], ["In", 0.2368, 0.8647, 0.8536], ["O", 0.7349, 0.0883, 0.6707], ["In", 0.9884, 0.4935, 0.8207], ["O", 0.6105, 0.6044, 0.9111], ["In", 0.253, 0.3218, 0.7519], ["In", 0.1658, 0.6538, 0.9389], ["O", 0.0815, 0.9847, 0.8108], ["In", 0.9911, 0.8281, 0.9441], ["O", 0.4771, 0.9962, 0.7722], ["In", 0.3637, 0.076, 0.694], ["O", 0.7341, 0.2665, 0.7079], ["O", 0.488, 0.2467, 0.7197], ["O", 0.9871, 0.852, 0.6518], ["O", 0.471, 0.8283, 0.6655], ["O", 0.7226, 0.8584, 0.611], ["In", 0.6481, 0.9428, 0.6411], ["O", 0.0485, 0.2001, 0.7932], ["O", 0.6735, 0.3267, 0.9664], ["Si", 0.5217, 0.443, 0.9038], ["O", 0.8617, 0.3706, 0.9168], ["Si", 0.7638, 0.2891, 0.8906], ["Si", 0.3342, 0.3359, 0.9504], ["Si", 0.6775, 0.2859, 0.8017], ["In", 0.4819, 0.3084, 0.6422], ["In", 0.9671, 0.6499, 0.6397], ["O", 0.3675, 0.8568, 0.882], ["O", 0.3432, 0.1552, 0.6137], ["O", 0.926, 0.8815, 0.7106], ["In", 0.5098, 0.6782, 0.9361], ["O", 0.9856, 0.9885, 0.6141], ["O", 0.0538, 0.5232, 0.7818], ["O", 0.314, 0.7147, 0.7734], ["O", 0.8307, 0.694, 0.6146], ["Si", 0.8065, 0.3311, 0.6247], ["In", 0.5293, 0.1819, 0.9391], ["O", 0.9764, 0.6684, 0.9186], ["O", 0.8768, 0.0252, 0.8588], ["In", 0.1949, 0.5121, 0.8716]]}, "structure_after_r2scan": {"lattice_angstrom": [[9.567, 5.524, 0.0], [-9.567, 5.524, 0.0], [0.0, 0.0, 48.674]], "sites_fractional": [["Ga", 0.9957, 0.4983, 0.5758], ["Ga", 0.1638, 0.83, 0.5768], ["Ga", 0.9962, 0.0007, 0.5761], ["Ga", 0.1653, 0.3331, 0.5763], ["Ga", 0.3343, 0.6627, 0.5761], ["Ga", 0.3326, 0.164, 0.5765], ["Ga", 0.4953, 0.4966, 0.5763], ["Ga", 0.6692, 0.8343, 0.5752], ["Ga", 0.4969, 0.9935, 0.5787], ["Ga", 0.6609, 0.3314, 0.575], ["Ga", 0.8298, 0.6682, 0.5764], ["Ga", 0.8289, 0.1679, 0.5762], ["N", 0.1653, 0.6631, 0.5641], ["N", 0.3319, 0.9957, 0.5639], ["N", 0.1654, 0.1654, 0.5638], ["N", 0.332, 0.4979, 0.5621], ["N", 0.4999, 0.83, 0.5633], ["N", 0.4966, 0.3319, 0.563], ["N", 0.6628, 0.6634, 0.5633], ["N", 0.8336, 0.0054, 0.5624], ["N", 0.6595, 0.1629, 0.5633], ["N", 0.8299, 0.5013, 0.5632], ["N", 0.9984, 0.8331, 0.5633], ["N", 0.9977, 0.3332, 0.5634], ["Ga", 0.1668, 0.6663, 0.5234], ["Ga", 0.3338, 0.9994, 0.5237], ["Ga", 0.1666, 0.1666, 0.5235], ["Ga", 0.3334, 0.5, 0.5228], ["Ga", 0.5, 0.8333, 0.5233], ["Ga", 0.4994, 0.3333, 0.523], ["Ga", 0.666, 0.6659, 0.5231], ["Ga", 0.8338, 0.0013, 0.5228], ["Ga", 0.6651, 0.1652, 0.5233], ["Ga", 0.8329, 0.5007, 0.523], ["Ga", 0.0001, 0.8334, 0.5233], ["Ga", 0.9999, 0.3332, 0.5232], ["N", 0.0, 0.5, 0.5099], ["N", 0.1667, 0.8333, 0.5099], ["N", 0.0, 0.0, 0.5099], ["N", 0.1667, 0.3333, 0.5099], ["N", 0.3333, 0.6667, 0.5099], ["N", 0.3333, 0.1667, 0.5099], ["N", 0.5, 0.5, 0.5099], ["N", 0.6667, 0.8333, 0.5099], ["N", 0.5, 0.0, 0.5099], ["N", 0.6667, 0.3333, 0.5099], ["N", 0.8333, 0.6667, 0.5099], ["N", 0.8333, 0.1667, 0.5099], ["Ga", 0.0, 0.5, 0.4697], ["Ga", 0.1667, 0.8333, 0.4697], ["Ga", 0.0, 0.0, 0.4697], ["Ga", 0.1667, 0.3333, 0.4697], ["Ga", 0.3333, 0.6667, 0.4697], ["Ga", 0.3333, 0.1667, 0.4697], ["Ga", 0.5, 0.5, 0.4697], ["Ga", 0.6667, 0.8333, 0.4697], ["Ga", 0.5, 0.0, 0.4697], ["Ga", 0.6667, 0.3333, 0.4697], ["Ga", 0.8333, 0.6667, 0.4697], ["Ga", 0.8333, 0.1667, 0.4697], ["N", 0.1667, 0.6667, 0.4566], ["N", 0.3333, 1.0, 0.4566], ["N", 0.1667, 0.1667, 0.4566], ["N", 0.3333, 0.5, 0.4566], ["N", 0.5, 0.8333, 0.4566], ["N", 0.5, 0.3333, 0.4566], ["N", 0.6667, 0.6667, 0.4566], ["N", 0.8333, 1.0, 0.4566], ["N", 0.6667, 0.1667, 0.4566], ["N", 0.8333, 0.5, 0.4566], ["N", 0.0, 0.8333, 0.4566], ["N", 1.0, 0.3333, 0.4566], ["Ga", 0.1667, 0.6667, 0.4164], ["Ga", 0.3333, 1.0, 0.4164], ["Ga", 0.1667, 0.1667, 0.4164], ["Ga", 0.3333, 0.5, 0.4164], ["Ga", 0.5, 0.8333, 0.4164], ["Ga", 0.5, 0.3333, 0.4164], ["Ga", 0.6667, 0.6667, 0.4164], ["Ga", 0.8333, 1.0, 0.4164], ["Ga", 0.6667, 0.1667, 0.4164], ["Ga", 0.8333, 0.5, 0.4164], ["Ga", 0.0, 0.8333, 0.4164], ["Ga", 1.0, 0.3333, 0.4164], ["N", 0.0, 0.5, 0.4032], ["N", 0.1667, 0.8333, 0.4032], ["N", 0.0, 0.0, 0.4032], ["N", 0.1667, 0.3333, 0.4032], ["N", 0.3333, 0.6667, 0.4032], ["N", 0.3333, 0.1667, 0.4032], ["N", 0.5, 0.5, 0.4032], ["N", 0.6667, 0.8333, 0.4032], ["N", 0.5, 0.0, 0.4032], ["N", 0.6667, 0.3333, 0.4032], ["N", 0.8333, 0.6667, 0.4032], ["N", 0.8333, 0.1667, 0.4032], ["Ga", 0.0, 0.5, 0.363], ["Ga", 0.1667, 0.8333, 0.363], ["Ga", 0.0, 0.0, 0.363], ["Ga", 0.1667, 0.3333, 0.363], ["Ga", 0.3333, 0.6667, 0.363], ["Ga", 0.3333, 0.1667, 0.363], ["Ga", 0.5, 0.5, 0.363], ["Ga", 0.6667, 0.8333, 0.363], ["Ga", 0.5, 0.0, 0.363], ["Ga", 0.6667, 0.3333, 0.363], ["Ga", 0.8333, 0.6667, 0.363], ["Ga", 0.8333, 0.1667, 0.363], ["N", 0.1667, 0.6667, 0.3499], ["N", 0.3333, 1.0, 0.3499], ["N", 0.1667, 0.1667, 0.3499], ["N", 0.3333, 0.5, 0.3499], ["N", 0.5, 0.8333, 0.3499], ["N", 0.5, 0.3333, 0.3499], ["N", 0.6667, 0.6667, 0.3499], ["N", 0.8333, 1.0, 0.3499], ["N", 0.6667, 0.1667, 0.3499], ["N", 0.8333, 0.5, 0.3499], ["N", 0.0, 0.8333, 0.3499], ["N", 1.0, 0.3333, 0.3499], ["H", 0.3333, 1.0, 0.3289], ["H", 0.1667, 0.1667, 0.3289], ["H", 0.3333, 0.5, 0.3289], ["H", 0.5, 0.8333, 0.3289], ["H", 0.6667, 0.6667, 0.3289], ["H", 0.6667, 0.1667, 0.3289], ["H", 0.8333, 0.5, 0.3289], ["H", 0.0, 0.8333, 0.3289], ["H", 1.0, 0.3333, 0.3289], ["Ga", 0.0022, 0.5004, 0.0009], ["Ga", 0.1694, 0.8328, 0.9991], ["Ga", 0.0014, 0.0004, 0.9983], ["Ga", 0.1689, 0.3334, 0.0006], ["Ga", 0.3373, 0.669, 0.9985], ["Ga", 0.3354, 0.1687, 0.0], ["Ga", 0.5005, 0.5005, 0.0012], ["Ga", 0.6699, 0.8362, 0.9988], ["Ga", 0.5055, 0.0023, 0.9979], ["Ga", 0.6693, 0.3321, 0.0033], ["Ga", 0.8329, 0.6658, 0.0017], ["Ga", 0.8355, 0.1679, 0.0009], ["N", 0.171, 0.6682, 0.0127], ["N", 0.3369, 0.0022, 0.0114], ["N", 0.1687, 0.1668, 0.0128], ["N", 0.3334, 0.5016, 0.0133], ["N", 0.5017, 0.8352, 0.0124], ["N", 0.5003, 0.3341, 0.0139], ["N", 0.6656, 0.6676, 0.0131], ["N", 0.8363, 0.0002, 0.013], ["N", 0.668, 0.1638, 0.0143], ["N", 0.8369, 0.5012, 0.0144], ["N", 0.0033, 0.8343, 0.0129], ["N", 0.0042, 0.3343, 0.0133], ["Ga", 0.1679, 0.6673, 0.0529], ["Ga", 0.3343, 0.0003, 0.0525], ["Ga", 0.1665, 0.1662, 0.0531], ["Ga", 0.3329, 0.5007, 0.0533], ["Ga", 0.5003, 0.8338, 0.0525], ["Ga", 0.4995, 0.3334, 0.0538], ["Ga", 0.6663, 0.6674, 0.0533], ["Ga", 0.8337, 0.9995, 0.0529], ["Ga", 0.6664, 0.1651, 0.0537], ["Ga", 0.8343, 0.5006, 0.054], ["Ga", 0.001, 0.8342, 0.0529], ["Ga", 0.0006, 0.3333, 0.0534], ["N", 0.0, 0.5, 0.0665], ["N", 0.1667, 0.8333, 0.0665], ["N", 0.0, 0.0, 0.0665], ["N", 0.1667, 0.3333, 0.0665], ["N", 0.3333, 0.6667, 0.0665], ["N", 0.3333, 0.1667, 0.0665], ["N", 0.5, 0.5, 0.0665], ["N", 0.6667, 0.8333, 0.0665], ["N", 0.5, 0.0, 0.0665], ["N", 0.6667, 0.3333, 0.0665], ["N", 0.8333, 0.6667, 0.0665], ["N", 0.8333, 0.1667, 0.0665], ["Ga", 0.0, 0.5, 0.1067], ["Ga", 0.1667, 0.8333, 0.1067], ["Ga", 0.0, 0.0, 0.1067], ["Ga", 0.1667, 0.3333, 0.1067], ["Ga", 0.3333, 0.6667, 0.1067], ["Ga", 0.3333, 0.1667, 0.1067], ["Ga", 0.5, 0.5, 0.1067], ["Ga", 0.6667, 0.8333, 0.1067], ["Ga", 0.5, 0.0, 0.1067], ["Ga", 0.6667, 0.3333, 0.1067], ["Ga", 0.8333, 0.6667, 0.1067], ["Ga", 0.8333, 0.1667, 0.1067], ["N", 0.1667, 0.6667, 0.1199], ["N", 0.3333, 1.0, 0.1199], ["N", 0.1667, 0.1667, 0.1199], ["N", 0.3333, 0.5, 0.1199], ["N", 0.5, 0.8333, 0.1199], ["N", 0.5, 0.3333, 0.1199], ["N", 0.6667, 0.6667, 0.1199], ["N", 0.8333, 1.0, 0.1199], ["N", 0.6667, 0.1667, 0.1199], ["N", 0.8333, 0.5, 0.1199], ["N", 0.0, 0.8333, 0.1199], ["N", 1.0, 0.3333, 0.1199], ["Ga", 0.1667, 0.6667, 0.1601], ["Ga", 0.3333, 1.0, 0.1601], ["Ga", 0.1667, 0.1667, 0.1601], ["Ga", 0.3333, 0.5, 0.1601], ["Ga", 0.5, 0.8333, 0.1601], ["Ga", 0.5, 0.3333, 0.1601], ["Ga", 0.6667, 0.6667, 0.1601], ["Ga", 0.8333, 1.0, 0.1601], ["Ga", 0.6667, 0.1667, 0.1601], ["Ga", 0.8333, 0.5, 0.1601], ["Ga", 0.0, 0.8333, 0.1601], ["Ga", 1.0, 0.3333, 0.1601], ["N", 0.0, 0.5, 0.1732], ["N", 0.1667, 0.8333, 0.1732], ["N", 0.0, 0.0, 0.1732], ["N", 0.1667, 0.3333, 0.1732], ["N", 0.3333, 0.6667, 0.1732], ["N", 0.3333, 0.1667, 0.1732], ["N", 0.5, 0.5, 0.1732], ["N", 0.6667, 0.8333, 0.1732], ["N", 0.5, 0.0, 0.1732], ["N", 0.6667, 0.3333, 0.1732], ["N", 0.8333, 0.6667, 0.1732], ["N", 0.8333, 0.1667, 0.1732], ["Ga", 0.0, 0.5, 0.2134], ["Ga", 0.1667, 0.8333, 0.2134], ["Ga", 0.0, 0.0, 0.2134], ["Ga", 0.1667, 0.3333, 0.2134], ["Ga", 0.3333, 0.6667, 0.2134], ["Ga", 0.3333, 0.1667, 0.2134], ["Ga", 0.5, 0.5, 0.2134], ["Ga", 0.6667, 0.8333, 0.2134], ["Ga", 0.5, 0.0, 0.2134], ["Ga", 0.6667, 0.3333, 0.2134], ["Ga", 0.8333, 0.6667, 0.2134], ["Ga", 0.8333, 0.1667, 0.2134], ["N", 0.1667, 0.6667, 0.2266], ["N", 0.3333, 1.0, 0.2266], ["N", 0.1667, 0.1667, 0.2266], ["N", 0.3333, 0.5, 0.2266], ["N", 0.5, 0.8333, 0.2266], ["N", 0.5, 0.3333, 0.2266], ["N", 0.6667, 0.6667, 0.2266], ["N", 0.8333, 1.0, 0.2266], ["N", 0.6667, 0.1667, 0.2266], ["N", 0.8333, 0.5, 0.2266], ["N", 0.0, 0.8333, 0.2266], ["N", 1.0, 0.3333, 0.2266], ["H", 0.3333, 1.0, 0.2475], ["H", 0.1667, 0.1667, 0.2475], ["H", 0.3333, 0.5, 0.2475], ["H", 0.5, 0.8333, 0.2475], ["H", 0.6667, 0.6667, 0.2475], ["H", 0.6667, 0.1667, 0.2475], ["H", 0.8333, 0.5, 0.2475], ["H", 0.0, 0.8333, 0.2475], ["H", 1.0, 0.3333, 0.2475], ["Si", 0.1507, 0.584, 0.6933], ["Si", 0.9933, 0.0349, 0.7916], ["In", 0.0041, 0.3205, 0.9374], ["O", 0.292, 0.1899, 0.7709], ["In", 0.175, 0.0216, 0.6382], ["O", 0.5628, 0.4348, 0.6764], ["O", 0.3327, 0.4862, 0.6585], ["O", 0.8535, 0.2396, 0.872], ["O", 0.3868, 0.4152, 0.7165], ["O", 0.1649, 0.8217, 0.9608], ["O", 0.314, 0.089, 0.8523], ["O", 0.2789, 0.1901, 0.6676], ["O", 0.5432, 0.1735, 0.6658], ["In", 0.7044, 0.024, 0.9375], ["In", 0.7253, 0.7336, 0.6962], ["In", 0.3184, 0.1272, 0.8086], ["Si", 0.4845, 0.7109, 0.8306], ["O", 0.9014, 0.1207, 0.9135], ["O", 0.0964, 0.4214, 0.6913], ["O", 0.4837, 0.4066, 0.8717], ["Si", 0.9377, 0.159, 0.8813], ["O", 0.8114, 0.1973, 0.6135], ["Si", 0.5248, 0.4063, 0.7088], ["O", 0.2028, 0.4797, 0.7442], ["Si", 0.4746, 0.8039, 0.8851], ["O", 0.6292, 0.1518, 0.9044], ["O", 0.255, 0.46, 0.7927], ["O", 0.4924, 0.9516, 0.6155], ["In", 0.2757, 0.2343, 0.8686], ["O", 0.572, 0.8304, 0.8565], ["O", 0.8608, 0.6328, 0.679], ["O", 0.463, 0.4842, 0.9631], ["O", 0.1093, 0.2587, 0.8807], ["O", 0.4824, 0.9742, 0.7112], ["In", 0.8276, 0.4846, 0.709], ["In", 0.6241, 0.4857, 0.8363], ["Si", 0.2029, 0.5517, 0.7728], ["O", 0.1788, 0.9768, 0.7208], ["O", 0.522, 0.8446, 0.8083], ["O", 0.8082, 0.3492, 0.6578], ["O", 0.8379, 0.9466, 0.8063], ["O", 0.3239, 0.6387, 0.8388], ["In", 0.8105, 0.4923, 0.9424], ["O", 0.6657, 0.8411, 0.9613], ["O", 0.6673, 0.3372, 0.6138], ["O", 0.1107, 0.1767, 0.7203], ["O", 0.1564, 0.8121, 0.6148], ["O", 0.1861, 0.3246, 0.9608], ["In", 0.5821, 0.1409, 0.7416], ["O", 0.584, 0.7892, 0.7104], ["O", 0.8262, 0.6607, 0.9642], ["O", 0.7138, 0.1835, 0.8173], ["O", 0.0795, 0.3785, 0.8355], ["In", 0.3133, 0.802, 0.6398], ["Si", 0.8537, 0.8438, 0.6309], ["O", 0.0544, 0.8545, 0.8703], ["O", 0.9933, 0.9925, 0.76], ["O", 0.5522, 0.6194, 0.8227], ["O", 0.3054, 0.6994, 0.7041], ["O", 0.1846, 0.3586, 0.6133], ["O", 0.2638, 0.2885, 0.8284], ["O", 0.1365, 0.4956, 0.9132], ["O", 0.602, 0.3764, 0.9189], ["O", 0.0792, 0.6192, 0.8562], ["Si", 0.3254, 0.4887, 0.6262], ["O", 0.2453, 0.9177, 0.6675], ["O", 0.3111, 0.9069, 0.8128], ["O", 0.1327, 0.6409, 0.662], ["O", 0.7569, 0.413, 0.8724], ["O", 0.3922, 0.6386, 0.8934], ["Si", 0.1617, 0.3329, 0.8138], ["Si", 0.4677, 0.8242, 0.6995], ["Si", 0.6985, 0.2088, 0.6764], ["O", 0.6934, 0.2939, 0.769], ["O", 0.353, 0.2061, 0.9606], ["In", 0.218, 0.3309, 0.687], ["O", 0.7559, 0.8322, 0.6578], ["Si", 0.4009, 0.867, 0.7912], ["O", 0.3576, 0.3559, 0.917], ["O", 0.0138, 0.003, 0.961], ["O", 0.8483, 0.1777, 0.9636], ["O", 0.0029, 0.4945, 0.963], ["In", 0.0583, 0.8061, 0.6937], ["O", 0.4621, 0.4745, 0.6143], ["O", 0.6718, 0.5353, 0.7223], ["O", 0.3383, 0.638, 0.6144], ["O", 0.34, 0.6697, 0.96], ["O", 0.5348, 0.2877, 0.8138], ["O", 0.9448, 0.4803, 0.614], ["O", 0.5243, 0.02, 0.9598], ["In", 0.9248, 0.8785, 0.8423], ["O", 0.5822, 0.8684, 0.9105], ["O", 0.0439, 0.6163, 0.7128], ["In", 0.7203, 0.0142, 0.8287], ["Si", 0.0539, 0.0143, 0.7287], ["O", 0.7962, 0.6693, 0.8503], ["In", 0.9177, 0.6304, 0.8774], ["O", 0.7871, 0.4524, 0.8138], ["In", 0.2378, 0.8707, 0.8539], ["O", 0.738, 0.0914, 0.6712], ["In", 0.9843, 0.4918, 0.8218], ["O", 0.6118, 0.6097, 0.9117], ["In", 0.2554, 0.3284, 0.7522], ["In", 0.1662, 0.6574, 0.9391], ["O", 0.0824, 0.9883, 0.8115], ["In", 0.9914, 0.8309, 0.9441], ["O", 0.479, 0.9995, 0.7719], ["In", 0.3656, 0.0793, 0.6943], ["O", 0.7369, 0.2697, 0.7081], ["O", 0.49, 0.2505, 0.7201], ["O", 0.9889, 0.854, 0.6523], ["O", 0.4744, 0.8316, 0.6656], ["O", 0.7232, 0.8585, 0.6113], ["In", 0.6519, 0.9471, 0.6412], ["O", 0.0471, 0.2027, 0.7944], ["O", 0.6746, 0.3284, 0.9666], ["Si", 0.524, 0.4487, 0.904], ["O", 0.8586, 0.3699, 0.9173], ["Si", 0.7619, 0.2916, 0.8907], ["Si", 0.3344, 0.339, 0.9504], ["Si", 0.6782, 0.2926, 0.8019], ["In", 0.4824, 0.3117, 0.6423], ["In", 0.9702, 0.652, 0.64], ["O", 0.3652, 0.8589, 0.8828], ["O", 0.344, 0.1579, 0.614], ["O", 0.9265, 0.8833, 0.7114], ["In", 0.5097, 0.6821, 0.9365], ["O", 0.9869, 0.9889, 0.6142], ["O", 0.0538, 0.5252, 0.7831], ["O", 0.3141, 0.7185, 0.7755], ["O", 0.8327, 0.6953, 0.6149], ["Si", 0.8078, 0.3332, 0.6248], ["In", 0.5291, 0.1856, 0.9392], ["O", 0.9766, 0.6712, 0.9187], ["O", 0.8771, 0.0289, 0.8594], ["In", 0.1967, 0.5184, 0.872]]}, "definitions": "The barrier for holes is the channel's valence edge less the insulator's, and that for electrons is the insulator's conduction edge less the channel's. By our own rule, the glass's valence edge passes over one filled level for every 20 anions, which in oxides usually puts it 0.2 to 0.7 eV under the highest, and with nitrogen can put it further. Its conduction edge passes over up to as many empty levels that are spread over fewer than ten atoms.", "run_times": ["r²SCAN and HSE06 on the channel's crystal (4 atoms): 11 s on 16 vCPUs (Intel Xeon).", "melt, quench and vibrations of the glass with PET-MAD, 6 runs (116 atoms): 1,939 to 2,180 s each on 4 vCPUs (AMD EPYC).", "r²SCAN relaxation of the glass in the DFT code, 6 runs (116 atoms): 152 to 757 s each on 16 vCPUs (AMD EPYC, Intel Xeon).", "levels of the glass in the DFT code, once with HSE06 and twice with dielectric-dependent PBE0, 6 runs (116 atoms): 244 to 493 s each on 16 vCPUs (AMD EPYC, Intel Xeon).", "melt and quench of the insulator on the channel with PET-MAD, 10 runs (304 atoms): 893 to 2,188 s each on 16 vCPUs (AMD EPYC, Intel Xeon).", "r²SCAN relaxation of the stack in the DFT code, 10 runs (394 atoms): 337 to 1,380 s each on 16 vCPUs (AMD EPYC, Intel Xeon)."]}